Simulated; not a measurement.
{"formula": "AgTeBr", "space_group": "P2_1/m", "property": "effective masses", "method": {"name": "r²SCAN+rVV10 without spin–orbit coupling or phonons, as the bare bands' conductivity masses, averaged over each edge's carriers at 300 K", "program": "The DFT code and BoltzTraP2 26.3.1"}, "notes": ["A carrier's mass is the harmonic mean over directions.", "The distance to the next band is the least at one k-point, among the states within 0.1 eV of the edge.", "Spin–orbit coupling on its heavy atoms can change the masses markedly.", "Coordinates of k are in the reciprocal axes of the conventional cell.", "The remaining notes are on the crystal's structure and ground state.", "r²SCAN+rVV10 puts Cu's and Ag's filled d levels too high, so such a compound's gap is typically 1 to 2 eV too narrow, and can close."], "caution": "Some of these results are doubtful; see the notes after them.", "values": {"electron_mass_mₑ": 0.24, "electron_masses_by_direction_mₑ": {"along b": 0.14, "at 13° from c": 0.23, "at 13° from the normal to the bc plane": 1.6}, "electron_mass_within_layers_mₑ": 0.2, "electron_density_of_states_mass_mₑ": 0.53, "effective_density_of_conduction_states_at_300_K_per_cm3": 9.7e+18, "conduction_bottom_at": "near k = (0.18, 0, −0.44)", "distance_to_the_next_conduction_band_eV": 0.92, "hole_mass_mₑ": 0.8, "hole_masses_by_direction_mₑ": {"at 4° from c": 0.64, "along b": 0.83, "at 4° from the normal to the bc plane": 1.0}, "hole_mass_within_layers_mₑ": 0.76, "hole_density_of_states_mass_mₑ": 0.78, "effective_density_of_valence_states_at_300_K_per_cm3": 1.7e+19, "valence_top_at": "zone-boundary point k = (0.5, 0, 0)", "distance_to_the_next_valence_band_eV": 1.04}, "structure": {"cell": {"a": 4.876, "b": 4.069, "c": 8.83, "beta": 99.8}, "sites": [["Ag", "2e", 0.1837, 0.25, 0.1712], ["Te", "2e", 0.6009, 0.25, 0.4104], ["Br", "2e", 0.2006, 0.25, 0.8604]], "relaxed_in": "r²SCAN+rVV10", "starting_structure": "a calculated one from the Alexandria database"}, "ground_state": {"method": "r²SCAN+rVV10", "program": "dft", "energy_above_hull_meV_per_atom": 29, "magnetic_order": "none"}, "notes_on_the_results": {"notes": ["The gap of these bands, 0.19 eV, is well under HSE06's with spin–orbit coupling, 0.64, so a light band's mass is probably too light."], "on_the_method": {"known_error": "These bands' gap is far from HSE06's, which our tests don't cover, and a light band's mass can then be off by a factor of two or more."}}, "run_times": {"this_property": ["r²SCAN+rVV10 single point with band energies (6 atoms, 144 k-points, bands at 98 k-points): 17 s on 4 vCPUs (Intel Xeon).", "r²SCAN+rVV10 single point with band energies, 4 runs (6 atoms, 144 k-points): from 7 s (bands at 271 k-points) to 18 s (bands at 245 k-points) on 16 vCPUs, summing to 45 s.", "BoltzTraP2, band interpolation and Boltzmann transport (6 atoms, 2 bands, 578 irreducible k-points): 5 s on 4 vCPUs (AMD EPYC).", "Together these used 13 vCPU-minutes."]}}